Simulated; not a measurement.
{"formula": "Zn3V2Si4O14", "space_group": "C2/c", "property": "relaxed structure and formation energy", "method": {"name": "r²SCAN+U (U = 1 eV on V)", "program": "dft", "known_error": "On oxides and halides with a U in our tests, it missed measured formation enthalpies by 0.03 eV per atom and volumes by 1% on average. Its competing phases and elements may have used any of our builds. Put on one zero, their energies agreed within 0.13 meV per atom in nine of ten, but about one magnetic run in fifty ended in another state."}, "notes": ["A learned potential took the relaxation's first steps, and DFT finished it. No distortion of lower symmetry was looked for, except any that an order of spins or orbitals brings, so the crystal may be unstable against one.", "The hull is built from a list of measured and predicted phases of these elements, in the same method. Most of those were relaxed by a learned potential and then loosely by DFT, which in a few left the potential's cell as it was.", "The energies of the metals with a U, and of O₂, F₂ and Cl₂, each have a shift that is fitted to measured formation enthalpies.", "A label such as Zn1 counts that element's sites, in the structure's order.", "The formation energy is relative to hcp Zn, V's fitted energy, diamond Si and O₂'s fitted energy.", "In our tests on oxides, the gap in r²SCAN with a U missed measured ones by 0.5 eV on average, and was about as often too wide as too narrow.", "r²SCAN+U can choose the wrong magnetic order, or give one to a crystal that really has none."], "caution": "Some of these results are doubtful; see the notes after them.", "structure": {"cell": {"a": 16.22, "b": 7.682, "c": 9.774, "beta": 122.08}, "sites": [["Zn", "4e", 0, 0.3992, 0.25], ["Zn", "8f", 0.1693, 0.1151, 0.3995], ["V", "4a", 0, 0, 0], ["V", "4e", 0, 0.8043, 0.25], ["Si", "8f", 0.1201, 0.3555, 0.0992], ["Si", "8f", 0.1822, 0.29, 0.7077], ["O", "8f", 0.0525, 0.4076, 0.9114], ["O", "8f", 0.0653, 0.2267, 0.164], ["O", "8f", 0.0822, 0.0369, 0.9163], ["O", "8f", 0.0963, 0.1576, 0.6737], ["O", "8f", 0.1526, 0.4855, 0.73], ["O", "8f", 0.2044, 0.3033, 0.565], ["O", "8f", 0.2199, 0.2711, 0.1275]], "relaxed_in": "r²SCAN+U (U = 1 eV on V)", "before_relaxation": {"source": "a calculated one from the Materials Project", "space_group": "C2/c", "cell": {"a": 16.497, "b": 7.763, "c": 9.86, "beta": 122.12}, "sites": [["Zn", "4e", 0, 0.3947, 0.25], ["Zn", "8f", 0.1728, 0.1085, 0.4046], ["V", "4a", 0, 0, 0], ["V", "4e", 0, 0.8007, 0.25], ["Si", "8f", 0.1212, 0.3551, 0.1007], ["Si", "8f", 0.1826, 0.2903, 0.7094], ["O", "8f", 0.0525, 0.4082, 0.913], ["O", "8f", 0.0675, 0.2252, 0.1659], ["O", "8f", 0.0826, 0.0376, 0.9179], ["O", "8f", 0.0969, 0.1603, 0.6755], ["O", "8f", 0.1547, 0.4865, 0.7329], ["O", "8f", 0.2042, 0.3032, 0.5657], ["O", "8f", 0.2202, 0.2731, 0.1261]]}}, "values": {"formation_energy_eV_per_atom": -2.558, "energy_above_hull_meV_per_atom": 90, "band_gap_eV": 1.54, "gap_is_direct": false, "least_direct_gap_eV": 1.55, "density_g_per_cm3": 4.08, "volume_Å3_per_atom": 11.22, "magnetic_order": "ferromagnetic", "kind_of_order_is_decided_in_this_method": false, "net_moment_μB_per_formula_unit": 4.0, "dimensions_of_bonding": 3, "is_polar": false, "nearest_neighbours_Å": {"Si–O": 1.61, "V–O": 1.9, "Zn–O": 1.91}, "neighbours": {"Zn1": "6 O (2 at 2.00, 2 at 2.13 and 2 at 2.73 Å) [2 more O at 3.19 Å]", "Zn2": "4 O at 1.91 to 2.18 Å [ZnO₄, with angles of 79 to 157°]", "V1 and V2": "6 O at 1.90 to 2.22 Å [VO₆ octahedron, uneven bonds, angles 79 to 107°]", "Si1 and Si2": "4 O at 1.61 to 1.66 Å [SiO₄ tetrahedron, angles 99 to 116°]", "O1": "1 Si at 1.61 Å, 1 Zn at 2.00 Å and 1 V at 2.11 Å", "O2": "1 Si at 1.66 Å, 2 Zn at 2.13 and 2.18 Å and 1 V at 2.22 Å", "O3": "2 V at 1.90 and 1.92 Å and 1 Zn at 1.91 Å", "O4": "1 Si at 1.61 Å and 2 V at 1.99 and 2.08 Å", "O5": "2 Si at 1.63 and 1.64 Å (125° apart) and 1 Zn at 2.73 Å", "O6": "1 Si at 1.62 Å and 2 Zn at 1.99 and 2.01 Å", "O7": "2 Si at 1.62 and 1.63 Å (130° apart)"}, "shortest_distances_of_other_pairs_Å": {"V–V": 2.87, "Si–Si": 2.9, "Zn–Si": 3.02, "Zn–Zn": 3.09, "Zn–V": 3.11, "V–Si": 3.14}, "lowest_mixture_of_other_formulas": [{"formula": "SiO2", "space_group": "P3_221", "share_of_atoms": 0.391, "formation_energy_eV_per_atom": -3.12, "structure_is_from": "the Materials Project"}, {"formula": "Zn2SiO4", "space_group": "R-3", "share_of_atoms": 0.304, "formation_energy_eV_per_atom": -2.347, "structure_is_from": "the Materials Project"}, {"formula": "ZnV2O4", "space_group": "I4_1/a", "share_of_atoms": 0.304, "formation_energy_eV_per_atom": -2.34, "structure_is_from": "the Materials Project"}], "energy_above_that_mixture_meV_per_atom": 90}, "notes_on_the_results": {"notes": ["Another state ties with parallel spins, which are shown by convention.", "Through its 6 O, Zn1 shares edges with 1 V and 2 Si, and corners with 2 Zn (Zn–O–Zn 96°), 2 V and 4 Si. Through its 4 O, Zn2 shares an edge with 1 Zn, and corners with 1 Zn (Zn–O–Zn 96°), 3 V and 3 Si. Through its 6 O, V1 shares edges with 2 V, and corners with 6 Zn and 4 Si. Through its 6 O, V2 shares edges with 1 Zn and 2 V, and corners with 2 Zn and 4 Si. Through its 4 O, Si1 shares an edge with 1 Zn, and corners with 2 Zn, 2 V and 2 Si (Si–O–Si 125 to 130°). Through its 4 O, Si2 shares corners with 3 Zn, 2 V and 2 Si (Si–O–Si 125 to 130°).", "No other structure of this formula was found to lie lower.", "The magnetic order is undecided, since the lowest states are too close to rank with confidence.", "Occupations of the d shells' natural orbitals, out of 1 for each spin, with U = 1 eV on V: V1, majority 0.99, 0.96, 0.28, 0.21, 0.17 and minority 0.24, 0.16, 0.11, 0.08, 0.06; V2, majority 0.97, 0.96, 0.26, 0.22, 0.21 and minority 0.22, 0.19, 0.12, 0.07 × 2.", "The electrons with a U may settle in several states, and this is the lowest that a search found in this cell.", "The band gap is indirect, from the zone-boundary point k = (1, 0, 0) to Γ. Both edges of the gap belong to the majority spin. The least direct gap within one spin lies at the zone-boundary point k = (1, 0, 0). Here k is in the reciprocal axes of the conventional cell."]}, "run_times": {"relaxation_and_ground_state": ["The learned potential PET-OMat, first guess at the structure, which DFT may not use (46 atoms): 13 s on 4 vCPUs (AMD EPYC).", "r²SCAN+U single point, 20 runs (spin-polarised): from 8 s (46 atoms, 16 k-points, light settings) to 98 s (92 atoms, 64 k-points) on 16 vCPUs, summing to 9.2 min.", "r²SCAN+U single point (46 atoms, 16 k-points, light settings): 45 s on 4 vCPUs (Intel Xeon).", "r²SCAN+U search for the lowest filling of the orbitals, 2 runs (46 atoms, 9 k-points, spin-polarised, light settings): 39 s to 3.7 min each on 4 vCPUs (AMD EPYC).", "r²SCAN+U relaxation, 2 runs (46 atoms, 24 k-points, spin-polarised): 28 s (7 steps) and 54 s (10 steps) on 16 vCPUs (AMD EPYC).", "r²SCAN+U single point with band energies, 2 runs (46 atoms, 128 k-points, spin-polarised): 62 s (bands at 30 k-points) and 78 s (bands at 65 k-points) on 16 vCPUs.", "Together these used 3.8 vCPU-hours."]}}